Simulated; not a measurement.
{"formula": "CuGaTeSe", "space_group": "Cc", "property": "point defect", "of": {"defect": "Te on Se's site"}, "method": {"name": "DD-RSH-CAM supercell at one k-point, with the atoms held where r²SCAN+rVV10 left them after a search in PBEsol, and corrected for its size", "program": "VASP 6.6.1, with our DFT code for the band gap and the permittivities, and pydefect 0.10.1 for the correction"}, "notes": ["Charges from +2 to −2 were calculated, in a supercell of 48 atoms whose images lie 10.8 Å apart. There, at one mean-value k-point, away from Γ, VASP relaxed 15 defect structures with PBEsol, and then, with r²SCAN+rVV10, the best at each charge that the defect held. A relaxation stops, often at its first step in the second functional, once it is predicted to gain under 4 meV more in the first or 8 meV in the second, and that gain is counted. One that runs out of steps may have up to 50 meV left. The size correction (after Kumagai and Oba) uses a static permittivity of 12.4 to 13.5 by axis.", "An electron that might trap itself beside it wasn't sought. Only the nearest neighbours are listed, so longer bonds may be left out.", "The remaining notes are on the crystal's structure and ground state.", "r²SCAN+rVV10 puts Cu's and Ag's filled d levels too high, so such a compound's gap is typically 0.6 to 1.1 eV too narrow, and can close."], "structure": {"cell": {"a": 8.189, "b": 8.187, "c": 7.026, "beta": 125.01}, "sites": [["Cu", "4a", 0, 0.138, 0], ["Ga", "4a", 0.0242, 0.3854, 0.4995], ["Te", "4a", 0.1337, 0.1195, 0.7503], ["Se", "4a", 0.1417, 0.3725, 0.2492]], "relaxed_in": "r²SCAN+rVV10", "starting_structure": "a calculated one from the Open Quantum Materials Database"}, "values": {"host_band_gap_eV": 1.76, "stable_charges": [0], "transition_levels": []}, "ground_state": {"method": "r²SCAN+rVV10", "program": "our DFT code", "energy_above_hull_meV_per_atom": 14, "magnetic_order": "none"}, "notes_on_the_results": {"notes": ["VASP then ran DD-RSH-CAM on one of the defect's structures and on the perfect cell, with the atoms held. Those are the states that were stable in r²SCAN or might become so, and the hybrid hasn't tested any other charge. The valence-band top is the perfect cell's highest level, moved by r²SCAN's step from its k-point to the true top, and the gap of 1.8 eV is DD-RSH-CAM's by our DFT code. These values leave out spin–orbit coupling, which narrows the ground state's gap by 0.08 eV. DD-RSH-CAM's share of exact exchange falls from 100% at short range to 9% at long range, which is the inverse of the crystal's electronic permittivity, and is half way between at 0.4 Å. In our tests DD-RSH-CAM gives Cu₂O its measured gap, but makes those of CuCl, CuBr and CuI 0.5 to 0.8 eV too wide.", "The defect is neutral at every Fermi level, with no level found in the gap. No positive state was found to be stable in the gap. No negative state was found to be stable in the gap.", "Counting from the valence-band top, the study from r²SCAN+rVV10's energies, in HSE06's gap of 1.4 eV, has no level in the gap.", "At a charge of 0, it has 2 Cu at 2.53 Å and 2 Ga at 2.59 Å, where Se had 2 Cu at 2.40 Å and 2 Ga at 2.45 Å."], "on_the_method": {"known_error": "This sort of defect wasn't checked systematically, but donors' levels deeper than 0.1 eV were 0.4 eV from measured ones on average, and anion vacancies' 0.2 eV."}}, "run_times": {"this_property": ["Our DFT code, r²SCAN DFPT permittivity and Born charges with their ground state (8 atoms, 200 k-points, further k-points of its own for the field's response): 4.3 min on 16 vCPUs (AMD EPYC).", "Our DFT code, RPA@r²SCAN dielectric matrix at one q-point with its ground state (8 atoms, 4 k-points, 805 empty bands, 150 eV screening cutoff): 19 s on 16 vCPUs (AMD EPYC).", "Our DFT code, DD-RSH-CAM single point (8 atoms, 75 k-points): 70 s on 16 vCPUs (AMD EPYC).", "Our DFT code, DD-RSH-CAM's screened stand-in single point with band energies (8 atoms, 75 k-points, bands at 2 k-points): 97 s on 16 vCPUs (AMD EPYC).", "Our DFT code, r²SCAN single point, 2 runs (8 atoms): 7 s (60 k-points) and 16 s (200 k-points) on 4 vCPUs (AMD EPYC).", "Our DFT code, r²SCAN single point with band energies (8 atoms, 128 k-points, bands at 172 k-points): 19 s on 16 vCPUs (AMD EPYC).", "Our DFT code, r²SCAN single point with band energies (8 atoms, 128 k-points, bands at 5 k-points): 12 s on 4 vCPUs (AMD EPYC).", "Our DFT code, HSE06 single point with band energies (8 atoms, 75 k-points, bands at 2 k-points): 2.0 min on 16 vCPUs (AMD EPYC).", "Our DFT code, r²SCAN single point with band energies (8 atoms, 100 k-points, bands at 4 k-points): 14 s on 4 vCPUs (AMD EPYC).", "Our DFT code, r²SCAN DFPT Γ-point phonons, permittivity and Born charges with their ground state (8 atoms, 200 k-points, further k-points of its own for the field's response): 4.8 min on 16 vCPUs (AMD EPYC).", "pydefect, finite-size charge corrections, 12 runs: 2 to 3 s each on 4 vCPUs (AMD EPYC), summing to 31 s.", "Its runs, timed or not, include those on the perfect crystal, and the semilocal search for the defect's structures."]}}